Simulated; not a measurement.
{"series": "Ga through openings in monolayer 1T-HfS₂", "what_changes": "the opening", "about": "These values are gathered from the members' own records, and the series may have further members that aren't given here. A pair of members is compared in the methods that have both. The methods disagree on it if two put it in opposite orders, each by more than any stated margin, and it's otherwise too close to tell if one is within that margin. Signs are counted likewise. A percentage is null where the mean size is within the margin. Agreement between methods doesn't show that they're right.", "quantities": [{"quantity": "the barrier for one neutral atom to pass through, from where it lands on the upper face (0 where it falls into the opening; a low one can hide a deep trap, as it leaves out the energy to get away), in eV", "methods_and_checks": ["Plane-wave PAW DFT in our DFT code, on a neutral, free-standing sheet. r²SCAN+rVV10 (in TaS₂ and NbS₂, rev-vdW-DF2) relaxed the minima and paths, which the learned potential PET-MAD-S 1.6 proposed, and the other functionals are single points at its structures. The barriers are unchecked, as we found no measured one for a metal's passage through a known opening. Against related measurements, mostly on supported sheets or bulk crystals, r²SCAN+rVV10 missed two of our marks. Taking a top under the free atom's energy plus 0.3 eV as passable, it gave 4 of 5 reported outcomes (3 of them inferred with DFT's help), but not the only one that was blocked, Au at bilayer silica. For K on graphene it gave a binding 46% (0.46 eV) stronger, and a height just over 7% lower, than those on graphite, against marks of 25% and 7%. It met our marks on 6 bond lengths in graphene's holes (1.2% off on average; 4 are EXAFS fits of N-doped carbon powders) and on adatoms' sites and magnetism (5 of 6 right, but not Co's site). The search can miss a lower path or minimum. A second one, with other random starts and twice the effort, moved 5 of 58 random cases' barriers by over 0.1 eV: one down by 0.4 eV (53%), and four up by 8 to 14%. Another learned potential led DFT to a barrier over 0.1 eV lower in 2 of 27 (by 4 to 5%), and to such a deeper minimum in 1 of 28 (by 7% of its binding). Cells about twice as large moved 10 barriers by 0.05 eV on average (1.5% of their mean, but 45% of the smallest), and their binding energies by up to 7%, though the cases that depend most on the k-mesh weren't among them. In 4 cases VASP, on the same structures, differed by up to 0.02 eV in the barrier (at most 8%) and up to 0.13 eV in the binding energy (29% of that one)."], "members": [{"member": "no defect", "note": "The finer k-mesh moved r²SCAN+rVV10's barrier from 3.93 to 4.31 eV, so it probably depends on the cell's size too. On that mesh the guest leaves a band partly filled, which at this coverage costs an energy that a lone atom wouldn't pay.", "r²SCAN+rVV10": 4.31, "HSE06+rVV10": 4.31, "rev-vdW-DF2": 4.18, "RPBE": 4.3}, {"member": "one S vacancy in the upper face", "r²SCAN+rVV10": 2.59, "HSE06+rVV10": 2.65, "rev-vdW-DF2": 2.68, "RPBE": 2.67}, {"member": "two S vacancies, one in each face and as close as they can be", "note": "In r²SCAN+rVV10 the cell's moment is 3 μB at the upper landing and 1 at the top, so the barrier assumes that the spin changes freely on the way. The finer k-mesh moved r²SCAN+rVV10's barrier from 0.58 to 0.25 eV, so it probably depends on the cell's size too. On that mesh the guest leaves a band partly filled, which at this coverage costs an energy that a lone atom wouldn't pay.", "r²SCAN+rVV10": 0.25, "HSE06+rVV10": 0.15, "rev-vdW-DF2": 0.6, "RPBE": 0.84}], "agreement": {"margin": 0.1, "all methods": {"on_each_member's_sign": {"disagree": 0}, "on_each_pair's_order": {"disagree": 0}}, "HSE06+rVV10 against r²SCAN+rVV10": {"on_each_member's_sign": {"disagree": 0}, "on_each_pair's_order": {"disagree": 0}, "mean_difference": -0.0133, "mean_absolute_difference_as_percent_of_the_mean_size": 2.2, "mean_absolute_difference_in_changes_between_members_as_percent_of_their_mean_size": 3.9}, "rev-vdW-DF2 against r²SCAN+rVV10": {"on_each_member's_sign": {"disagree": 0}, "on_each_pair's_order": {"disagree": 0}, "mean_difference": 0.103, "mean_absolute_difference_as_percent_of_the_mean_size": 8.0, "mean_absolute_difference_in_changes_between_members_as_percent_of_their_mean_size": 11.8}, "RPBE against r²SCAN+rVV10": {"on_each_member's_sign": {"disagree": 0}, "on_each_pair's_order": {"disagree": 0}, "mean_difference": 0.22, "mean_absolute_difference_as_percent_of_the_mean_size": 9.5, "mean_absolute_difference_in_changes_between_members_as_percent_of_their_mean_size": 14.8}}}, {"quantity": "the atom's binding energy in the deepest minimum that was found at the opening with the sheet's atoms in their places, from the free atom (positive where it binds), in eV", "methods_and_checks": ["Plane-wave PAW DFT in our DFT code, on a neutral, free-standing sheet. r²SCAN+rVV10 (in TaS₂ and NbS₂, rev-vdW-DF2) relaxed the minima and paths, which the learned potential PET-MAD-S 1.6 proposed, and the other functionals are single points at its structures. The barriers are unchecked, as we found no measured one for a metal's passage through a known opening. Against related measurements, mostly on supported sheets or bulk crystals, r²SCAN+rVV10 missed two of our marks. Taking a top under the free atom's energy plus 0.3 eV as passable, it gave 4 of 5 reported outcomes (3 of them inferred with DFT's help), but not the only one that was blocked, Au at bilayer silica. For K on graphene it gave a binding 46% (0.46 eV) stronger, and a height just over 7% lower, than those on graphite, against marks of 25% and 7%. It met our marks on 6 bond lengths in graphene's holes (1.2% off on average; 4 are EXAFS fits of N-doped carbon powders) and on adatoms' sites and magnetism (5 of 6 right, but not Co's site). The search can miss a lower path or minimum. A second one, with other random starts and twice the effort, moved 5 of 58 random cases' barriers by over 0.1 eV: one down by 0.4 eV (53%), and four up by 8 to 14%. Another learned potential led DFT to a barrier over 0.1 eV lower in 2 of 27 (by 4 to 5%), and to such a deeper minimum in 1 of 28 (by 7% of its binding). Cells about twice as large moved 10 barriers by 0.05 eV on average (1.5% of their mean, but 45% of the smallest), and their binding energies by up to 7%, though the cases that depend most on the k-mesh weren't among them. In 4 cases VASP, on the same structures, differed by up to 0.02 eV in the barrier (at most 8%) and up to 0.13 eV in the binding energy (29% of that one)."], "members": [{"member": "no defect", "note": "The finer k-mesh moved r²SCAN+rVV10's barrier from 3.93 to 4.31 eV, so it probably depends on the cell's size too. On that mesh the guest leaves a band partly filled, which at this coverage costs an energy that a lone atom wouldn't pay.", "r²SCAN+rVV10": 2.21, "HSE06+rVV10": 2.21, "rev-vdW-DF2": 2.31, "RPBE": 1.83}, {"member": "one S vacancy in the upper face", "r²SCAN+rVV10": 2.43, "HSE06+rVV10": 2.52, "rev-vdW-DF2": 2.32, "RPBE": 1.83}, {"member": "two S vacancies, one in each face and as close as they can be", "note": "The finer k-mesh moved r²SCAN+rVV10's barrier from 0.58 to 0.25 eV, so it probably depends on the cell's size too. On that mesh the guest leaves a band partly filled, which at this coverage costs an energy that a lone atom wouldn't pay.", "r²SCAN+rVV10": 2.4, "HSE06+rVV10": 2.5, "rev-vdW-DF2": 2.31, "RPBE": 1.84}], "agreement": {"margin": 0.1, "all methods": {"on_each_member's_sign": {"disagree": 0}, "on_each_pair's_order": {"agree": 0, "disagree": 0}}, "HSE06+rVV10 against r²SCAN+rVV10": {"on_each_member's_sign": {"disagree": 0}, "on_each_pair's_order": {"agree": 2, "disagree": 0}, "mean_difference": 0.0633, "mean_absolute_difference_as_percent_of_the_mean_size": 2.7, "mean_absolute_difference_in_changes_between_members_as_percent_of_their_mean_size": 45.5}, "rev-vdW-DF2 against r²SCAN+rVV10": {"on_each_member's_sign": {"disagree": 0}, "on_each_pair's_order": {"agree": 0, "disagree": 0}, "mean_difference": -0.0333, "mean_absolute_difference_as_percent_of_the_mean_size": 4.3, "mean_absolute_difference_in_changes_between_members_as_percent_of_their_mean_size": 95.5}, "RPBE against r²SCAN+rVV10": {"on_each_member's_sign": {"disagree": 0}, "on_each_pair's_order": {"agree": 0, "disagree": 0}, "mean_difference": -0.513, "mean_absolute_difference_as_percent_of_the_mean_size": 21.9, "mean_absolute_difference_in_changes_between_members_as_percent_of_their_mean_size": 100.0}}}]}